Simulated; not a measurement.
{"formula": "In3SeBr7", "space_group": "P3m1", "property": "one free layer's structure and bands, and the energy to peel it off the crystal", "method": {"name": "r²SCAN+rVV10, with HSE06 for the gap that is marked so", "program": "dft", "known_error": "In our tests its exfoliation energies lay within the wide scatter of measurements for three crystals and 35% under the one measurement for a fourth, the gaps of 11 monolayers were on average a fifth narrower than tunnelling spectra give on a substrate (which itself narrows them), and the ionisation energies of three dichalcogenides were within 0.15 eV of the usual values on a substrate, so that with the narrow gaps their affinities came out 0.4 to 0.6 eV too large, while wide-gap BN's ionisation energy was 1.5 eV too small. Those tests were all without HSE06."}, "notes": ["The layer is polar, so its ionisation energies and affinities are for its lower face and then its upper one, by the heights in its structure.", "The layer's values leave out spin–orbit coupling.", "The shortest contact between the crystal's layers is Se–Br.", "The layer was relaxed with about 14 Å of vacuum between its images, keeping its symmetry, and wasn't tested for distortions or unstable vibrations. Its cell is converged to about 0.3% by its stress, with any steps made between relaxations in fixed cells.", "The space group and the ground state are the bulk crystal's, as are the sizes of the errors in the later notes, though their warnings about the method hold for the layer too.", "The remaining notes are on the crystal's structure and ground state.", "The gap of a halide in r²SCAN+rVV10 is typically 25 to 35% too narrow, by our tests."], "caution": "Some of these results are doubtful; see the notes after them.", "structure": {"free_layer": {"layer_group_in_its_standard_setting": "p3m1", "cell": {"a": 7.76, "b": 7.76, "gamma": 120.0}, "columns": ["element", "x", "y", "height_Å"], "atoms": [["In", 0.3167, 0.1583, 0.038], ["In", 0.8417, 0.1583, 0.038], ["In", 0.8417, 0.6834, 0.038], ["Se", 0.0, 0.0, 1.598], ["Br", 0.1638, 0.3276, -1.598], ["Br", 0.1638, 0.8362, -1.598], ["Br", 0.6724, 0.8362, -1.598], ["Br", 0.6667, 0.3333, -1.573], ["Br", 0.5031, 0.0063, 1.47], ["Br", 0.5031, 0.4969, 1.47], ["Br", 0.9937, 0.4969, 1.47]], "relaxed_in": "r²SCAN+rVV10"}, "bulk_crystal": {"cell": {"a": 7.76, "c": 6.272}, "sites": [["In", "3d", 0.1585, 0.8415, 0], ["Se", "1a", 0, 0, 0.2465], ["Br", "1b", "1/3", "2/3", 0.746], ["Br", "3d", 0.4974, 0.5026, 0.2299], ["Br", "3d", 0.8348, 0.1652, 0.7393]], "relaxed_in": "r²SCAN+rVV10", "starting_structure": "a calculated one, made by putting other elements into a structure from the Materials Project or the Crystallography Open Database and relaxing it with the learned potential PET-OMat"}}, "values": {"exfoliation_energy_meV_per_Å2": 12.7, "exfoliation_energy_meV_per_atom": 60, "layer_band_gap_eV": 2.87, "layer_gap_is_direct": true, "layer_valence_top_at": "Γ", "layer_conduction_bottom_at": "Γ", "layer_band_gap_hse06_eV": 3.44, "layer_ionisation_energy_eV": [7.3, 7.32], "layer_electron_affinity_eV": [4.44, 4.46], "layer_step_in_vacuum_level_eV": 0.02, "layer_magnetic_order": "none", "layer_thickness_between_outermost_nuclei_Å": 3.2, "layer_strain_when_freed_percent": 0.0, "layer_spacing_in_the_crystal_Å": 6.27, "shortest_contact_between_layers_Å": 3.81}, "ground_state": {"method": "r²SCAN+rVV10", "program": "dft", "energy_above_hull_meV_per_atom": 14, "magnetic_order": "none"}, "notes_on_the_results": {"notes": ["Where the edges lie is less sure than the gap, since other valleys may come close.", "In HSE06, by the DFT code, at the same positions and without spin–orbit coupling or a dipole correction, the layer's gap is 3.44 eV, direct or nearly so. The crystal's gap in HSE06 is 3.09 eV."]}, "run_times": {"this_property": ["r²SCAN+rVV10 single point, 8 runs (11 atoms): from 9 s (9 k-points, cell with vacuum) to 21 s (45 k-points) on 4 vCPUs, summing to 2.1 min.", "r²SCAN+rVV10 relaxation in a fixed cell, 2 runs (11 atoms, 9 k-points, cell with vacuum, 4 steps): 20 to 22 s each on 4 vCPUs (AMD EPYC).", "r²SCAN+rVV10 single point with band energies, 2 runs (11 atoms, 9 k-points, cell with vacuum): 12 s (bands at 37 k-points) and 19 s (bands at 47 k-points) on 16 vCPUs (AMD EPYC).", "HSE06 single point with band energies (11 atoms, 18 k-points, bands at 3 k-points, cell with vacuum): 36 s on 32 vCPUs (Intel Xeon).", "HSE06 single point with band energies (11 atoms, 36 k-points, bands at 2 k-points): 23 s on 16 vCPUs (Intel Xeon).", "Together these used 45 vCPU-minutes."]}}